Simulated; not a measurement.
{"formula": "SrCu2AlS4", "space_group": "I-42m", "property": "Bader charges", "method": {"name": "r²SCAN, with Bader's analysis of the density", "program": "our DFT code", "known_error": "In our tests on over 100 crystals, our DFT code's and VASP's mean charges of an element differed by 0.01 e in the median, and by about 0.3 e at most, in perchlorates, where our DFT code's match a calculation with all the electrons."}, "notes": ["A Bader charge is not an oxidation state: in a salt it's usually smaller, and in an alloy it also counts how the atoms share the space.", "Our own script averages the atoms' charges, and gives any maximum of the density on a bond between two like atoms of a non-metal or metalloid to those atoms.", "Electrons between the atoms, as in an electride, count as an atom's unless the density has a maximum there."], "caution": "The crystal's structure or ground state is in some doubt; see the notes after the results.", "structure": {"cell": {"a": 6.36, "c": 7.799}, "sites": [["Sr", "2a", 0, 0, 0], ["Cu", "4d", 0, 0.5, 0.25], ["Al", "2b", 0, 0, 0.5], ["S", "8i", 0.2022, 0.2022, 0.3305]], "relaxed_in": "r²SCAN", "starting_structure": "a calculated one from the Alexandria database"}, "values": {"mean_charges_e": {"Sr": 1.55, "Cu": 0.61, "Al": 2.35, "S": -1.28}, "mean_basin_volumes_Å3": {"Sr": 17.8, "Cu": 14.6, "Al": 5.0, "S": 26.4}}, "ground_state": {"method": "r²SCAN", "program": "our DFT code", "energy_above_hull_meV_per_atom": 54, "magnetic_order": "antiferromagnetic", "kind_of_order_is_decided_in_this_method": false}, "notes_on_the_results": {"notes": ["The remaining notes are on the crystal's structure and ground state.", "The magnetic order is undecided, since the lowest states are too close to rank with confidence. Only some starts reach its moments, and DFT often gives such a metal moments that the real one lacks, so this one's may not be real."]}, "run_times": {"this_property": ["Our DFT code, r²SCAN single point with Bader charges (16 atoms, 288 k-points, spin-polarised): 34 s on 16 vCPUs (AMD EPYC)."]}}